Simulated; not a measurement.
{"film": "amorphous Ga–Zn oxide (Ga:Zn = 1:2)", "defect": "two H in an oxygen vacancy", "method": "Plane-wave PAW DFT in VASP 6.6.1, with the potentials In_d, Ga_d_GW, Zn, O and H, at 450 eV, in a periodic amorphous cell of about 72 metal atoms, made self-consistent at the one k-point (¼, ¼, ¼). Each run begins with a rough one in PBEsol, which in a charged cell gives a BRMIX warning, as it starts from neutral atoms. Every run is a single point at a structure that r²SCAN relaxed in our DFT code, in a cell that a learned potential had quenched. A defect's structure is a minimum from a search about one site. It needn't be the lowest there, nor its charge the stable one. The cell has one defect for about 100 O, and a uniform background cancels any charge. Its O are matched to the perfect film's by the least movement, which also names any vacant site, and a distance from the defect is from the nearest of that site and its H. r²SCAN and LAK are meta-GGAs, and HSE06 is a screened hybrid. A shift is a core electron's binding energy, as XPS sees it, less its element's mean in the perfect cell. An initial-state shift has no hole, and is that of the depth of r²SCAN's 1s level, for the metals too. A shift with the hole comes from the cost in total energy of taking an electron from one atom's O 1s, In 3d, Ga 2p or Zn 2p shell and out of the cell, while the valence electrons relax, without spin, and the atoms and the other core electrons are held. That cost less the 1s level's depth is set against its mean over eight O, or two atoms of that metal, drawn at random from the perfect cell, and the difference is added to the initial-state shift. A defect's cell is aligned with the perfect one on the levels of the half of the atoms that lie furthest from the defect. The atoms described are any hydroxyl's O, the nearest metal to any H on metal and, where electrons are trapped, the nearby metal or pair of metals whose spheres gain most s electrons in r²SCAN. Beside an H, those must also match the metals that hold the electrons in our DFT code. If that leaves no O or no metal, the most changed one is added, which is that within 4 Å whose 1s level the defect moves most, up or down. In, Ga and Zn count as bonded to O within 2.65, 2.35 and 2.5 Å, and to H within 2.45, 2.2 and 2.25, and H to O within 1.3.", "film's_making": "The film is modelled by 7 cubic, periodic and stoichiometric cells of 156 atoms, with no surface and no hydrogen of their own. A learned potential cooled each from a melt, at 30 K/ps from 1,900 to 700 K, at no pressure. Most compositions were cooled more slowly, but those like this one then tend to crystallise. 1 more of this film's cells was dropped for beginning to crystallise. r²SCAN relaxed the cells to zero pressure, though a cube keeps a shear stress of about 1 GPa, and aged them: it put a vacancy (neutral, and +2) or a proton at each O, or a hydride beside each metal atom, relaxed, undid that and relaxed again, and kept any form that was over 0.04 eV lower with no O–O or metal–metal bond. A wider search can still find lower ones. A sputtered or ALD film isn't made so, and its structure may differ.", "known_errors": "An initial-state shift can have the wrong sign beside a defect: in our first 450 or so defects, r²SCAN's hole added 0.4 to 1.0 eV at a hydroxyl, and took 0.3 to 1.0 eV from a metal with trapped electrons, 0.2 ± 0.1 from a hydride's metal and 0.1 ± 0.2 from an O beside a vacancy. Beside a charged defect that was alone, with no free carriers, the shifts would be roughly 0.2 eV higher for each positive charge and lower for each negative one, which can be 100% of them, and that isn't added. The few drawn atoms leave the zero of the shifts with a hole unsure by about 0.04 eV, or 8% of a shift of 0.5 eV. In five defects' cells, a cutoff of 600 eV or four k-points moved r²SCAN's shifts by at most 0.01 eV, or 2% of their mean size. Between gases, such shifts were within about 5% of those of PySCF with all electrons, though each metal had only two or three gases. No larger cell was tried, and no second code has repeated a film.", "lab_check": "Against hydroxyls' measured O 1s shifts in eight crystalline hydroxides and oxyhydroxides, r²SCAN's were 14% (0.16 eV) off on average, mostly too small, which passes our bar of 25%. LAK's and HSE06's were 12% off. In amorphous InGaZnO₄, ZnGa₂O₄ and ZnAl₂O₄, seven separations of O 1s from a metal's line, less the same in that metal's own oxide, were 92% (0.23 eV) off in r²SCAN, which misses that bar, though the sources themselves scatter by 0.1 to 0.3 eV. The shifts of metal–metal bonds in GaSe and InSe had the right sign and were 33% too small, but are too few for a test. No shift at a vacancy or a hydride was checked.", "series": "XPS shifts: pairs of H in oxygen vacancies in amorphous Ga–Zn oxide (Ga:Zn = 1:2)", "cell": {"name": "cell 6, site 126", "atoms_with_no_defect": "Ga24 Zn48 O84", "side_Å": 12.54, "film's_density_g/cm³": 5.14}, "charge": "0", "hydrogen_is": "two H on metals", "metals_about_the_vacant_site_in_the_perfect_film": "GaZn3", "atoms_within_4_Å_of_the_defect_or_described_below,_by_their_numbers_in_this_cell,_xyz_in_Å": "the vacant site: 0.80 1.91 -0.58; H 155: 0.00 0.00 0.00; H 156: 0.81 2.25 -0.75; Ga 13: 2.24 2.51 -1.36; Zn 68: -0.25 -1.11 1.21; Zn 59: 1.56 -0.46 -0.47; Zn 62: -0.97 2.70 -1.53; O 101: 3.01 0.97 -0.49; Zn 63: 0.19 3.02 1.48; O 153: 0.11 3.93 -2.52; O 120: -1.46 0.92 -1.97; O 136: -1.39 3.29 0.24; O 132: 1.64 -1.88 0.98; O 116: 1.75 2.08 2.07; O 103: 2.96 4.14 -0.88; O 112: 2.59 2.14 -3.15; O 84: -0.02 -0.35 3.07; O 109: -2.96 0.53 0.74; Ga 2: -2.93 0.23 -1.06; O 111: 1.92 -0.90 -2.31; O 81: -1.83 -2.16 1.42; Zn 27: 3.52 1.69 1.29; Zn 39: 0.92 3.06 -4.01; O 105: 0.46 5.00 1.42; Zn 57: 1.83 0.28 3.08; Zn 38: 2.18 5.38 0.49; O 148: -3.06 -1.63 -1.37; Zn 25: -2.67 2.33 1.41; Zn 30: -1.03 0.25 -3.70; O 113: 0.15 -3.41 -1.79; Zn 31: -1.63 -2.69 -2.27; Ga 6: 0.96 -2.25 -3.03; Zn 52: -3.20 -0.86 2.06; Zn 43: -1.47 5.21 0.62", "about_this_form": ["The film doesn't go back once this defect is undone, so its changes include a lasting rearrangement."], "atoms": [{"line": "O 1s of atom 101", "is": "the most changed O within 4 Å", "neighbours_(and_how_many_O_each_metal_has)": "Ga at 1.93 Å (3 O), Zn at 1.94 Å (4 O), Zn at 1.99 Å (4 O), Zn at 2.04 Å (3 O)", "from_the_defect_Å": 2.41, "in_the_perfect_film": "Ga at 1.90 Å (4 O), Zn at 1.91 Å (4 O), Zn at 1.97 Å (4 O), Zn at 2.12 Å (4 O)", "moved_from_there_Å": 0.42, "initial-state_shift_in_r²SCAN_eV": 0.34, "of_which_the_change_from_the_perfect_film_eV": 0.55, "shift_with_the_hole_eV": {"r²SCAN": 0.25, "LAK": 0.23, "HSE06": 0.25}}, {"line": "Zn 2p of atom 68", "is": "the nearest metal to an H on metal", "neighbours": "O at 1.91, 2.03 and 2.05 Å; H at 1.66 Å; nearest metal Zn at 2.55 Å", "from_the_defect_Å": 1.66, "in_the_perfect_film": "O at 1.87, 1.89, 2.07 and 2.20 Å; nearest metal Zn at 2.77 Å", "moved_from_there_Å": 0.69, "initial-state_shift_in_r²SCAN_eV": 0.64, "of_which_the_change_from_the_perfect_film_eV": 0.17, "shift_with_the_hole_eV": {"r²SCAN": 0.33, "LAK": 0.3, "HSE06": 0.31}}, {"line": "Ga 2p of atom 13", "is": "the nearest metal to an H on metal", "neighbours": "O at 1.85, 1.86 and 1.93 Å; H at 1.57 Å; nearest metal Zn at 3.02 Å", "from_the_defect_Å": 1.57, "in_the_perfect_film": "O at 1.84, 1.85, 1.87 and 1.90 Å; nearest metal Zn at 2.79 Å", "moved_from_there_Å": 0.16, "initial-state_shift_in_r²SCAN_eV": 0.25, "of_which_the_change_from_the_perfect_film_eV": 0.3, "shift_with_the_hole_eV": {"r²SCAN": 0.05, "LAK": 0.06, "HSE06": 0.04}}], "other_atoms_within_4_Å": {"columns": "the atom (and its neighbours), its distance from the defect in Å, its initial-state shift in r²SCAN, and the change in that from the perfect film, in eV", "rows": ["Zn 59 (3 O and 1 H, was 4 O) 1.69 0.66 0.68", "Zn 62 (3 O and 1 H, was 4 O) 1.99 0.13 0.70", "Zn 63 (4 O, was 5 O) 2.42 -0.10 0.42", "O 153 (GaZn2) 2.54 -0.13 -0.02", "O 120 (GaZn2) 2.62 -0.28 0.14", "O 136 (Zn4) 2.63 -0.32 0.38", "O 132 (Zn4) 2.68 -0.15 -0.06", "O 116 (Zn4) 2.82 -0.21 0.22", "O 103 (GaZn2) 2.87 0.17 -0.12", "O 112 (GaZn3) 2.99 0.31 0.06", "O 84 (GaZn3) 3.09 0.71 0.35", "O 109 (GaZn2) 3.10 -0.49 0.12", "Ga 2 (4 O) 3.12 -0.42 0.13", "O 111 (GaZn2) 3.13 0.00 0.08", "O 81 (Zn4) 3.17 0.00 0.30", "Zn 27 (4 O) 3.31 0.08 0.20", "Zn 39 (4 O) 3.36 0.01 -0.08", "O 105 (Zn4) 3.53 -0.09 -0.11", "Zn 57 (4 O, was 5 O) 3.59 0.26 0.28", "Zn 38 (4 O) 3.63 -0.15 -0.05", "O 148 (GaZn3) 3.72 0.33 0.04", "Zn 25 (5 O) 3.81 -0.30 0.18", "Zn 30 (4 O) 3.84 0.07 -0.03", "O 113 (GaZn2) 3.85 0.20 0.05", "Zn 31 (4 O) 3.88 0.29 -0.04", "Ga 6 (4 O) 3.89 0.16 0.08", "Zn 52 (4 O) 3.90 -0.17 0.25", "Zn 43 (4 O) 3.98 0.26 0.13"]}, "initial-state_shifts_in_r²SCAN_of_the_cell's_83_O": {"mean_change_from_the_perfect_film_of_the_15_within_4_Å_eV": 0.13, "greatest_eV": {"here": 0.81, "at_the_same_sites_in_the_perfect_film": 0.89}, "number_over_+0.8_eV": {"here": 1, "at_the_same_sites_in_the_perfect_film": 1}}, "mean_seconds_for_one_hole_on_16_vCPUs,_with_the_last_two_starting_from_r²SCAN's_orbitals": {"the start in PBEsol": 215, "r²SCAN": 278, "LAK": 284, "HSE06": 2170}, "run_times": ["r²SCAN ground state, with core levels and field gradients, in VASP, 2 runs (156 to 157 atoms): 522 to 525 s each on 16 vCPUs (AMD EPYC).", "single points with a core hole in r²SCAN, then LAK, then HSE06, in VASP, 3 runs (157 atoms): 2,683 to 3,138 s each on 16 vCPUs (AMD EPYC).", "LAK ground state, with core levels and field gradients, in VASP (157 atoms): 406 s on 16 vCPUs (AMD EPYC).", "HSE06 ground state, with core levels and field gradients, in VASP (157 atoms): 2,057 s on 16 vCPUs (AMD EPYC)."]}